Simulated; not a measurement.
{"material": "amorphous Zr₀.₇Si₀.₃O₂ on SiGe", "family": "amorphous insulators on silicon, germanium and other cubic channels", "design": {"channel": "SiGe", "host": "Zr", "guest": "Si", "share": 0.3, "nitrogen": 0}, "what": "band alignment of amorphous Zr₀.₇Si₀.₃O₂ and SiGe(001), as the mean of 10 stacks", "method": "A stack is periodic, with two abrupt interfaces on SiGe(001), and has no native oxide, interlayer, hydrogen or fixed charge. The insulator has just enough extra anions to take the electrons of the faces' cut bonds. The channel is an unstrained, ordered cell of eight atoms, and not a random alloy. The insulator was melted and quenched between the faces by the learned potential PET-MAD, with every mass set to 25 u, under restraints that keep the channel whole, its back bonds free of anions, the anions apart and the film unpolarised. Then r²SCAN relaxed it for up to about eight steps at one k-point, with the channel's inner planes held, and lined up the two sides by the potentials at their atoms. The insulator's edges are medians over 6 cells of the glass alone, which PET-MAD quenched and r²SCAN relaxed. They are from PBE0 with 1/ε∞ of exact exchange, in one snapshot of PET-MAD's zero-point and 300 K vibrations. The channel's edges are HSE06's at r²SCAN's lattice, with the valence edge raised as spin–orbit coupling raises r²SCAN's. The code is our DFT code, but for the channel's lattice and spin–orbit shift and the glass's ε∞, which are VASP's. The optical permittivity is from r²SCAN in VASP.", "check_against_measurements": {"summary": "This method failed its check, against internal photoemission from one group on 12 channels and photoemission from seven groups on silicon. Between channels, a change in the insulator's conduction edge over the channel's valence edge was 0.68 eV off (root mean square), where 0.5 was allowed and predicting no change gives 0.70. A change of insulator was 0.69 eV off for electrons, against 0.64, and 0.87 for holes, against 0.92. Without silica, both were about twice as far off as predicting no change. Against internal photoemission, the conduction edges of insulators other than silica lay 0.5 eV too low on silicon, on average, and 0.5 eV too high on germanium. Barriers for holes were 0.7 eV too high on average, and Al₂O₃'s and HfO₂'s on silicon 0.9 to 2.3 eV too high. Nine of the alloy channels weren't compared, SiGe among them. The channel's gap, which the barrier for electrons subtracts, is unchecked, as are the density, the permittivity and the bonds.", "properties": {}}, "caveats": ["The potential feels no long-range field, and it sets where the ions near the interface end up, and so the interface's dipole. Melting eight pairs again in r²SCAN moved their mean barriers by up to 0.7 eV, and the standard errors leave that out.", "A stack has a gap if r²SCAN gives it over 0.3 eV at its one k-point. The others are averaged in, and the mean is unsound if they are the majority.", "By our own rule, a cell is partly crystallised if its cations' strongest Bragg peak is over half a perfect crystal's. Glassy ones have 0.15 to 0.4 of it, and some lie between.", "The hybrid's gaps of these glasses can miss those of real films by about 2 eV either way. Silica's is 9.9 eV against a measured 8.9 (Afanas'ev and Stesmans, 2000)."], "percent_of_stacks_with_a_gap": 90.0, "channel_gap_ev": 0.881, "values": {"electron_barrier_ev": 1.697, "hole_barrier_ev": 3.646, "insulator_gap_ev": 6.224, "density_g_cm3": 4.33, "optical_permittivity": 3.728}, "standard_errors_of_sampling": {"electron_barrier_ev": 0.113, "hole_barrier_ev": 0.124, "insulator_gap_ev": 0.089, "density_g_cm3": 0.065, "optical_permittivity": 0.045}, "standard_deviation_between_stacks_ev": 0.324, "with_the_glass_edges_from": {"r2scan": {"electron_barrier_ev": 1.003, "hole_barrier_ev": 2.524}, "hse06": {"electron_barrier_ev": 1.374, "hole_barrier_ev": 3.262}, "dielectric_dependent_pbe0_at_rest": {"electron_barrier_ev": 1.81, "hole_barrier_ev": 3.778}}, "partly_crystallised_but_counted_with_the_rest": {"stacks": "0 of 10", "cells_of_the_glass": "0 of 6"}, "definitions": "The barrier for holes is the channel's valence edge less the insulator's, and that for electrons is the insulator's conduction edge less the channel's. By our own rule, the glass's valence edge passes over one filled level for every 20 anions, which in oxides usually puts it 0.2 to 0.7 eV under the highest, and with nitrogen can put it further. Its conduction edge passes over up to as many empty levels that are spread over fewer than ten atoms.", "run_times": ["r²SCAN and HSE06 on the channel's crystal in our DFT code (8 atoms): 40 s on 16 vCPUs (AMD EPYC).", "melt, quench and vibrations of the glass with PET-MAD, 6 runs (102 atoms): 1,764 to 1,959 s each on 4 vCPUs (AMD EPYC).", "r²SCAN relaxation of the glass in our DFT code, 6 runs (102 atoms): 129 to 312 s each on 16 vCPUs (AMD EPYC, Intel Xeon).", "levels of the glass in our DFT code, once with HSE06 and twice with dielectric-dependent PBE0, 6 runs (102 atoms): 191 to 314 s each on 16 vCPUs (AMD EPYC, Intel Xeon).", "melt and quench of the insulator on the channel with PET-MAD, 10 runs (224 atoms): 493 to 1,827 s each on 16 vCPUs (AMD EPYC, Intel Xeon).", "r²SCAN relaxation of the stack in our DFT code, 10 runs (224 atoms): 147 to 304 s each on 16 vCPUs (AMD EPYC, Intel Xeon)."]}